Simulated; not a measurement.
{"material": "amorphous SiO₂/largely crystalline HfO₂ with an oxide layer of 75% Ga and 25% Eu", "family": "dipole layers between amorphous silica and largely crystalline hafnia", "design": {"dopant": "Eu", "codopant": "Ga", "share": 75}, "added_cations_1e14_per_cm2": {"Eu": 1.81, "Ga": 5.44}, "method": "Learned potentials made this structure. NEP89 quenched the two films, and PET-MAD relaxed them, and then, with every mass set to 25 u, melted the middle of the stack at 5000 K, held it at 3200 K for 4.5 ps, cooled it to 1400 K in 9 ps and then to 100 K, and relaxed it. r²SCAN in VASP at 420 eV (PAW, Γ point, dipole correction) then relaxed it for up to 12 steps, towards 0.12 eV/Å. Atoms tagged 0 stayed where the potentials put them, and those tagged 2 moved as one body. A threshold shift is the vacuum step of a blank, which is the same stack with a layer of HfO₂, less this stack's. The learned potential is poor for open 4f shells, so it melted Y in place of Eu, and only the DFT relaxation tells the two apart. There Eu is trivalent, with its 4f electrons held in the core, so their levels are left out of the gap. Our DFT code has no PAW file of Eu, Gd or Yb with 4f in the core, so VASP calculated these cells. The undoped ones are our DFT code's.", "check_against_measurements": "This method missed its check: for six elements, differences between mean shifts were 0.32 V off, where 0.25 was allowed and predicting no change gives 0.44. That supports a large change's direction, and not its size. The other quantities are unchecked. No measured shift was compared for Eu. No measured shift was compared for Ga.", "limits": "There is no silicon channel, gate metal or fixed charge, and the layer was put at the interface by hand. The potentials have no explicit long-range electrostatics. PET-MAD's energies favour large dipoles more than r²SCAN's do, so it probably exaggerates differences between layers. The slab's free faces can set its gap. The melt's height is fixed by an assumed volume for each oxide, which the added thickness mostly repeats.", "note": "This is one small glass. Its step scatters from glass to glass by 0.6 to 1.2 V, depending on the layer, so only the mean of many is a prediction. A state's shares are of its weight inside VASP's PAW spheres, and another division would give other shares.", "zero_of_the_shifts": "The blank only adds HfO₂ to HfO₂, which should shift nothing, yet its vacuum step lies 0.26 ± 0.05 V from that of the stack with no layer, for an unknown cause. So the zero of these shifts is unsure by about that much, and those from the blank were mostly more negative than the measured ones. This layer's mean shift is negative from the blank and positive from the stack with no layer, so the calculation doesn't show which way it moves a threshold.", "threshold_shift_of_all_cells_V": {"mean": -0.096, "standard_error": 0.076, "cells": 128, "mean_from_the_stack_with_no_layer": 0.169}, "r2SCAN": {"vacuum_step_hafnia_less_silica_eV": -1.699, "slab_gap_eV": 4.209, "highest_filled_state_shares": {"O": 0.93, "Si": 0.0, "Hf": 0.02, "Ga": 0.04, "Eu": 0.01}, "lowest_empty_state_shares": {"O": 0.29, "Si": 0.02, "Hf": 0.23, "Ga": 0.19, "Eu": 0.27}, "threshold_shift_V": 0.276, "largest_force_left_eV_per_angstrom": 0.248, "dopants": {"Eu": {"effective_coordination_number": 4.95, "oxygen_bond_angstrom": 2.306, "share_of_its_oxygens_on_Si": 0.25, "share_of_its_oxygens_on_Hf": 0.88}, "Ga": {"effective_coordination_number": 3.95, "oxygen_bond_angstrom": 1.887, "share_of_its_oxygens_on_Si": 0.41, "share_of_its_oxygens_on_Hf": 0.59}}, "Si_O_Si_bridges": 43, "oxygens_on_one_Si": 10, "O_O_bonds": 0}, "structure_from_the_learned_potentials": {"cell_angstrom": [10.5, 10.5, 29.0], "elements": "O O Si O O O O O O Si Si O Si Si Si O O O Si O O O Si O O O Si Si O O Si O O O Si O Si O O Si O O O O O Si O Si O Si Si O O Si Si Si O O O O O Si O O O O Si Si O O O O Hf Hf O Hf O O Hf O Hf O O Hf Hf O Hf O Hf O O O O O O Hf O O O O O Hf O Hf O O Hf Hf O O Hf O O O O O O O O O Hf O O O O Hf O O Hf Hf Hf O O Hf O Hf Hf O O O O O Hf O Ga Ga O O Eu O O O O Ga Eu Ga O O O Ga Ga O O O", "tags": "10000100011111010100010000011110100100011101110110011100100100010010101011121212111122212122221111112211112121212221212212112212111122222222112211111111111111111111", "positions_angstrom": [[5.258, 4.138, 10.339], [2.27, 1.735, 8.502], [4.449, 5.534, 6.304], [8.019, 7.15, 5.312], [8.524, 3.012, 6.536], [2.174, 8.496, 12.515], [5.318, 6.712, 5.563], [0.569, 9.319, 8.752], [6.514, 10.289, 7.802], [2.975, 0.852, 9.642], [3.022, 7.22, 12.032], [5.791, 8.553, 9.793], [0.827, 1.661, 11.822], [1.98, 10.022, 12.912], [6.81, 8.898, 8.619], [0.677, 0.052, 12.101], [5.598, 1.404, 5.939], [8.322, 9.061, 9.239], [6.651, 0.181, 6.204], [6.735, 7.722, 7.51], [9.37, 0.597, 7.955], [6.46, 4.362, 12.757], [8.494, 4.187, 7.649], [1.124, 5.967, 8.427], [9.398, 8.479, 7.003], [2.342, 7.92, 7.281], [1.857, 1.486, 6.914], [9.813, 3.736, 10.299], [4.464, 0.852, 10.262], [2.942, 6.313, 13.375], [7.809, 4.368, 13.677], [7.057, 4.287, 8.349], [3.866, 4.009, 12.665], [2.818, 5.676, 6.21], [5.484, 4.293, 8.694], [1.127, 2.312, 13.291], [4.62, 2.615, 6.437], [8.17, 0.663, 5.767], [8.886, 5.684, 7.233], [5.962, 8.342, 11.389], [3.449, 0.255, 12.717], [4.612, 7.554, 11.921], [1.88, 10.378, 6.682], [5.487, 2.03, 12.203], [10.063, 2.299, 11.043], [0.934, 6.057, 10.068], [4.791, 5.529, 7.9], [3.374, 4.854, 13.957], [5.825, 9.854, 12.048], [1.972, 9.331, 7.916], [1.638, 6.504, 6.961], [10.168, 6.895, 10.636], [1.493, 10.227, 14.467], [5.284, 3.629, 11.918], [9.27, 1.555, 6.632], [6.573, 7.714, 5.89], [2.355, 6.598, 10.712], [0.367, 1.914, 6.355], [4.869, 4.063, 5.704], [8.566, 4.563, 10.883], [4.868, 2.918, 8.038], [9.285, 6.987, 6.35], [3.149, 9.836, 8.908], [7.271, 7.506, 11.75], [9.59, 3.572, 8.677], [6.321, 9.27, 5.417], [4.801, 0.611, 11.828], [9.541, 9.507, 8.259], [2.134, 1.557, 10.856], [3.066, 2.214, 6.117], [0.737, 4.511, 10.528], [0.346, 6.641, 5.959], [4.881, 4.327, 19.548], [8.348, 4.556, 19.551], [8.381, 0.247, 18.291], [3.16, 0.742, 22.151], [6.439, 0.533, 20.096], [8.41, 9.834, 21.672], [4.933, 9.644, 19.495], [6.659, 7.429, 23.686], [5.628, 3.88, 16.181], [3.183, 3.241, 19.778], [8.124, 5.643, 17.869], [6.903, 1.7, 18.533], [10.16, 5.99, 22.162], [3.156, 4.615, 23.636], [8.413, 3.325, 23.259], [4.667, 5.225, 14.934], [4.911, 8.576, 23.256], [1.557, 8.159, 17.968], [1.411, 7.106, 21.87], [4.909, 1.86, 21.866], [4.91, 7.108, 21.868], [3.158, 9.866, 23.619], [4.837, 8.13, 17.828], [10.146, 1.353, 18.17], [10.263, 6.36, 15.87], [4.94, 2.482, 15.064], [4.8, 2.95, 17.889], [10.191, 5.284, 19.972], [10.158, 7.428, 23.685], [3.16, 5.989, 22.162], [3.364, 0.552, 19.834], [1.506, 4.456, 19.524], [5.243, 0.404, 17.76], [7.214, 0.308, 15.037], [6.659, 5.992, 22.159], [2.982, 1.8, 18.283], [10.164, 2.175, 23.679], [2.663, 1.406, 16.241], [8.41, 8.579, 23.257], [2.9, 7.161, 16.095], [8.415, 4.584, 21.679], [1.414, 1.859, 21.86], [1.406, 9.831, 21.672], [6.62, 3.297, 19.744], [6.662, 9.871, 23.628], [3.227, 8.476, 19.811], [4.915, 9.832, 21.673], [10.165, 4.618, 23.637], [1.208, 9.354, 19.607], [3.16, 2.172, 23.686], [6.609, 5.807, 19.996], [7.026, 7.295, 16.245], [4.906, 4.582, 21.68], [4.909, 3.325, 23.261], [5.072, 5.527, 17.815], [6.66, 4.618, 23.63], [3.137, 7.03, 18.303], [6.572, 6.986, 18.234], [5.438, 0.667, 15.697], [3.201, 5.759, 19.98], [8.409, 7.108, 21.868], [10.162, 0.74, 22.152], [6.66, 2.178, 23.682], [1.41, 8.575, 23.257], [6.66, 0.743, 22.154], [3.162, 7.426, 23.688], [10.159, 9.869, 23.627], [8.411, 1.859, 21.866], [10.344, 0.566, 20.042], [1.138, 2.769, 18.436], [1.413, 3.324, 23.258], [1.41, 4.58, 21.677], [8.363, 1.723, 15.214], [1.458, 5.79, 16.001], [6.846, 8.569, 19.434], [4.354, 9.526, 15.309], [4.964, 7.444, 15.312], [10.107, 1.55, 15.996], [7.353, 4.75, 15.281], [1.901, 5.376, 17.798], [8.84, 2.816, 18.688], [8.511, 6.093, 15.999], [2.304, 9.444, 16.271], [8.678, 6.29, 11.573], [8.71, 5.664, 13.351], [7.082, 2.373, 16.59], [9.96, 8.465, 19.673], [1.274, 1.646, 14.975], [8.468, 9.489, 19.756], [2.165, 4.419, 14.954], [8.467, 2.908, 13.857], [1.401, 0.179, 18.021]]}, "structure_after_r2SCAN": {"cell_angstrom": [10.5, 10.5, 29.0], "elements": "O O Si O O O O O O Si Si O Si Si Si O O O Si O O O Si O O O Si Si O O Si O O O Si O Si O O Si O O O O O Si O Si O Si Si O O Si Si Si O O O O O Si O O O O Si Si O O O O Hf Hf O Hf O O Hf O Hf O O Hf Hf O Hf O Hf O O O O O O Hf O O O O O Hf O Hf O O Hf Hf O O Hf O O O O O O O O O Hf O O O O Hf O O Hf Hf Hf O O Hf O Hf Hf O O O O O Hf O Ga Ga O O Eu O O O O Ga Eu Ga O O O Ga Ga O O O", "tags": "10000100011111010100010000011110100100011101110110011100100100010010101011121212111122212122221111112211112121212221212212112212111122222222112211111111111111111111", "positions_angstrom": [[5.315, 4.15, 10.313], [2.27, 1.735, 8.502], [4.449, 5.534, 6.304], [8.019, 7.15, 5.312], [8.524, 3.012, 6.536], [2.402, 8.371, 12.547], [5.318, 6.712, 5.563], [0.569, 9.319, 8.752], [6.514, 10.289, 7.802], [3.154, 0.886, 9.563], [3.218, 7.11, 11.988], [5.829, 8.415, 9.789], [1.114, 1.647, 11.668], [2.259, 9.955, 12.728], [6.81, 8.898, 8.619], [1.037, 0.002, 11.82], [5.598, 1.404, 5.939], [8.321, 9.06, 9.245], [6.651, 0.181, 6.204], [6.735, 7.722, 7.51], [9.37, 0.597, 7.955], [6.629, 4.291, 12.636], [8.494, 4.187, 7.649], [1.124, 5.967, 8.427], [9.398, 8.479, 7.003], [2.342, 7.92, 7.281], [1.857, 1.486, 6.914], [9.988, 3.684, 10.265], [4.703, 0.775, 10.056], [3.133, 6.057, 13.2], [8.018, 4.215, 13.489], [7.057, 4.287, 8.349], [4.026, 3.719, 12.565], [2.818, 5.676, 6.21], [5.484, 4.293, 8.694], [1.311, 2.292, 13.134], [4.62, 2.615, 6.437], [8.17, 0.663, 5.767], [8.886, 5.684, 7.233], [6.154, 8.264, 11.364], [3.743, 0.105, 12.472], [4.834, 7.491, 12.044], [1.88, 10.378, 6.682], [5.799, 1.93, 11.982], [10.327, 2.208, 10.865], [1.103, 6.042, 10.059], [4.791, 5.529, 7.9], [3.541, 4.601, 13.816], [6.12, 9.805, 11.914], [1.972, 9.331, 7.916], [1.638, 6.504, 6.961], [10.392, 6.896, 10.722], [1.804, 10.268, 14.258], [5.463, 3.51, 11.818], [9.27, 1.555, 6.632], [6.573, 7.714, 5.89], [2.57, 6.582, 10.613], [0.367, 1.914, 6.355], [4.869, 4.063, 5.704], [8.812, 4.495, 11.035], [4.868, 2.918, 8.038], [9.285, 6.987, 6.35], [3.149, 9.836, 8.908], [7.442, 7.412, 11.745], [9.59, 3.572, 8.677], [6.321, 9.27, 5.417], [5.079, 0.532, 11.616], [9.541, 9.507, 8.259], [2.51, 1.703, 10.829], [3.066, 2.214, 6.117], [0.908, 4.482, 10.466], [0.346, 6.641, 5.959], [5.308, 4.194, 19.25], [8.768, 4.459, 19.2], [8.828, 0.119, 17.992], [3.605, 0.602, 21.82], [6.89, 0.375, 19.786], [8.855, 9.694, 21.342], [5.374, 9.488, 19.168], [7.104, 7.289, 23.355], [5.918, 3.624, 15.915], [3.594, 3.138, 19.489], [8.54, 5.532, 17.524], [7.341, 1.558, 18.253], [10.604, 5.85, 21.832], [3.601, 4.476, 23.305], [8.858, 3.185, 22.928], [4.848, 4.927, 14.764], [5.356, 8.437, 22.926], [1.982, 8.024, 17.671], [1.856, 6.966, 21.539], [5.353, 1.721, 21.535], [5.355, 6.968, 21.537], [3.603, 9.726, 23.288], [5.243, 7.994, 17.565], [10.561, 1.251, 17.899], [10.606, 6.309, 15.547], [5.342, 2.179, 14.796], [5.2, 2.766, 17.647], [10.61, 5.155, 19.663], [10.603, 7.288, 23.354], [3.605, 5.849, 21.832], [3.816, 0.415, 19.53], [1.925, 4.35, 19.235], [5.738, 0.211, 17.459], [7.74, 0.098, 14.686], [7.104, 5.852, 21.829], [3.361, 1.7, 18.04], [10.609, 2.035, 23.348], [3.019, 1.435, 16.031], [8.855, 8.44, 22.927], [3.308, 7.026, 15.786], [8.86, 4.444, 21.349], [1.859, 1.72, 21.53], [1.85, 9.692, 21.341], [7.051, 3.186, 19.411], [7.107, 9.732, 23.298], [3.644, 8.352, 19.502], [5.36, 9.693, 21.342], [10.61, 4.478, 23.306], [1.643, 9.222, 19.297], [3.605, 2.032, 23.355], [7.044, 5.688, 19.668], [7.341, 7.132, 15.854], [5.35, 4.442, 21.349], [5.354, 3.185, 22.93], [5.466, 5.376, 17.541], [7.105, 4.479, 23.3], [3.571, 6.903, 18.008], [6.965, 6.828, 17.862], [5.989, 0.428, 15.416], [3.633, 5.639, 19.677], [8.853, 6.969, 21.538], [10.607, 0.601, 21.822], [7.105, 2.038, 23.351], [1.855, 8.436, 22.926], [7.105, 0.603, 21.823], [3.607, 7.286, 23.358], [10.604, 9.73, 23.297], [8.856, 1.72, 21.535], [10.776, 0.436, 19.748], [1.519, 2.66, 18.22], [1.858, 3.184, 22.928], [1.855, 4.44, 21.347], [8.77, 1.593, 14.928], [1.782, 5.744, 15.776], [7.281, 8.416, 19.067], [4.831, 9.367, 15.0], [5.342, 7.221, 14.754], [10.466, 1.518, 15.78], [7.583, 4.507, 15.107], [2.296, 5.277, 17.523], [9.24, 2.696, 18.373], [8.842, 5.971, 15.55], [2.765, 9.357, 15.983], [8.911, 6.28, 11.612], [8.856, 5.636, 13.407], [7.443, 2.132, 16.296], [10.407, 8.339, 19.363], [1.635, 1.698, 14.813], [8.888, 9.333, 19.428], [2.327, 4.193, 14.804], [8.762, 2.798, 13.564], [1.82, 0.071, 17.748]]}, "run_times": ["melt and quench of 2 cells with the learned potential PET-MAD, 64 runs (164 atoms): 3,142 to 5,667 s each on 4 vCPUs (AMD EPYC).", "r²SCAN relaxation in VASP, 128 runs (164 atoms): 1,102 to 7,473 s each on 16 vCPUs (AMD EPYC, Intel Xeon).", "HSE06 single point in VASP, 4 runs (164 atoms): 1,458 to 1,995 s each on 16 vCPUs (AMD EPYC, Intel Xeon)."]}